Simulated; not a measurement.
{"formula": "IrP3", "space_group": "Im-3", "property": "relaxed structure and formation energy", "method": {"name": "r²SCAN", "program": "dft", "known_error": "On compounds other than oxides and halides in our tests, it missed measured formation enthalpies by 0.06 eV per atom and volumes by 1.6% on average. Its competing phases and elements may have used one too. Put on one zero, their energies agreed within 0.13 meV per atom in nine of ten, but about one magnetic run in fifty ended in another state."}, "notes": ["A learned potential took the relaxation's first steps, and DFT finished it. No distortion of lower symmetry was looked for, except any that an order of spins or orbitals brings, so the crystal may be unstable against one.", "The values with spin–orbit coupling rest on a further run, with no atom moved. All the others leave it out.", "The hull is built from a list of measured and predicted phases of these elements, in the same method. Most of those were relaxed by a learned potential and then loosely by DFT, which in a few left the potential's cell as it was.", "In our tests the cohesive energies of 22 transition metals missed by 0.4 eV per atom on average, and a compound carries its elements' errors in proportion.", "The formation energy is relative to fcc Ir and black P (measured enthalpies usually start from red P or else from white P, which lies higher).", "Our list of phases has no other structure of this formula, so none was compared."], "caution": "Some of these results are doubtful; see the notes after them.", "values": {"formation_energy_eV_per_atom": -0.746, "energy_above_hull_meV_per_atom": 0, "cohesive_energy_eV_per_atom": 5.07, "band_gap_eV": 0.31, "gap_is_direct": false, "least_direct_gap_eV": 0.61, "density_g_per_cm3": 7.28, "volume_Å3_per_atom": 16.26, "magnetic_order": "none", "formation_energy_with_spin_orbit_eV_per_atom": -0.74, "band_gap_with_spin_orbit_eV": 0.37, "least_direct_gap_with_spin_orbit_eV": 0.67, "dimensions_of_bonding": 3, "is_polar": false, "nearest_neighbours_Å": {"P–P": 2.24, "Ir–P": 2.35}, "neighbours": {"Ir": "6 P at 2.35 Å [IrP₆ octahedron, angles 83 to 97°]", "P": "2 P at 2.24 and 2.35 Å and 2 Ir at 2.35 Å"}, "lowest_mixture_of_other_formulas": [{"formula": "IrP2", "space_group": "P2_1/c", "share_of_atoms": 0.75, "formation_energy_eV_per_atom": -0.829, "structure_is_from": "the Materials Project"}, {"formula": "P", "share_of_atoms": 0.25}], "energy_above_that_mixture_meV_per_atom": -125}, "measured": ["Measured: density 7.36 g/cm³ (skutterudite, 298 K, X-ray density).", "Measured: density 7.36 g/cm³ (skutterudite)."], "structure": {"cell": {"a": 8.043}, "sites": [["Ir", "8c", 0.25, 0.25, 0.25], ["P", "24g", 0, 0.1392, 0.3542]], "relaxed_in": "r²SCAN", "before_relaxation": {"source": "a calculated one from the Materials Project", "space_group": "Im-3", "cell": {"a": 8.044}, "sites": [["Ir", "8c", 0.25, 0.25, 0.25], ["P", "24g", 0, 0.1388, 0.3545]]}}, "notes_on_the_results": {"notes": ["With a gap as narrow as this crystal's, r²SCAN can put the wrong valley lowest, as it does in Ge.", "Through its 6 P, Ir shares corners with 6 Ir (Ir–P–Ir 117°).", "The relaxed crystal is itself among the listed phases, one from the Materials Project, and the Materials Project or the COD lists a sample in its space group.", "No moments survive from a start with parallel spins.", "The band gap is indirect, from Γ to a point near k = (0.28, 0, 0). At their nearest, the two edges' k-points lie 0.22 Å⁻¹ apart. The least direct gap lies at a point near k = (0.06, 0, 0). Here k is in the reciprocal axes of the conventional cell.", "In r²SCAN, a gap as narrow as this crystal's is often half the real one, or less."]}, "run_times": {"relaxation_and_ground_state": ["r²SCAN single point, 5 runs (16 atoms): from 4 s (4×4×4 k-mesh, light settings) to 12 s (4×4×4 k-mesh, spin-polarised, light settings) on 4 vCPUs, summing to 34 s.", "r²SCAN relaxation (16 atoms, 5×5×5 k-mesh, 5 steps): 17 s on 4 vCPUs (Intel Xeon Platinum 8488C).", "r²SCAN single point with band energies, 4 runs (16 atoms, 5×5×5 k-mesh): from 7 s (bands at 10 k-points) to 16 s (bands at 19 k-points) on 4 vCPUs (Intel Xeon), summing to 45 s.", "r²SCAN+SOC single point with band energies (16 atoms, 4×4×4 k-mesh, bands at 7 k-points): 18 s on 4 vCPUs (Intel Xeon 6975P-C).", "Together these used 7.6 vCPU-minutes."]}}